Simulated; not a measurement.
{"formula": "Nd2CoMnO6", "space_group": "P2_1/c", "property": "refractive index and optical absorption", "method": {"name": "r²SCAN+U by independent particles, moved to HSE06's gap, without excitons, local fields, phonons or spin–orbit coupling", "program": "our DFT code", "known_error": "We have no test on magnets or with 4f electrons held in the core, and in our tests on 54 other crystals with direct gaps over 1.2 eV, it missed the refractive index measured below the gap by 3% on average."}, "notes": ["In a magnet one shift for all transitions is crude, and those within an ion's own shell, which colour many such crystals, are missing. The 4f electrons of Nd are held in the core, so every transition from or to them is missing, and the real crystal can absorb light below these onsets.", "The onsets share the error of HSE06's gap. In our tests on 44 magnetic insulators of 3d metals, HSE06 missed the measured gap, mostly an edge of absorption, by 0.7 eV on average, and was usually too wide.", "Coordinates of k are in the reciprocal axes of the conventional cell.", "The remaining notes are on the crystal's structure and ground state.", "Nd is calculated as trivalent, with its 4f electrons held in the core, so their moment and levels are left out. Its PAW file is pslibrary's, regenerated with an added f projector that was set by agreement with VASP.", "In our tests on oxides, the gap in r²SCAN with a U missed measured ones by 0.5 eV on average, and was about as often too wide as too narrow.", "r²SCAN+U can choose the wrong magnetic order, or give one to a crystal that really has none."], "values": {"refractive_index_at_long_wavelengths": 2.4, "electronic_permittivity": 5.74, "refractive_index_at_589_nm": 2.6, "refractive_index_at_589_nm_by_polarisation": {"at 49° from c": 2.58, "at 14° from a": 2.6, "along b": 2.61}, "birefringence_at_long_wavelengths": 0.027, "birefringence_at_589_nm": 0.036, "abbe_number": null, "onset_of_direct_absorption_at_1_per_μm_eV": 3.0, "onset_above_band_gap_eV": 0.53, "onset_of_direct_absorption_at_10_per_μm_eV": 3.03, "direct_absorption_at_589_nm_per_μm": 0, "efficiency_of_an_ideal_solar_cell_0.5_μm_thick_by_direct_absorption_percent": 3.7}, "structure": {"cell": {"a": 5.423, "b": 5.555, "c": 9.41, "beta": 125.07}, "sites": [["Nd", "4e", 0.2616, 0.0514, 0.7498], ["Co", "2a", 0, 0, 0], ["Mn", "2d", 0.5, 0, 0.5], ["O", "4e", 0.1773, 0.0195, 0.2594], ["O", "4e", 0.2617, 0.7007, 0.0423], ["O", "4e", 0.3471, 0.2198, 0.0451]], "relaxed_in": "r²SCAN+U (U = 2.3 eV on Co and 1.7 eV on Mn)", "starting_structure": "a calculated one from the Materials Project"}, "ground_state": {"method": "r²SCAN+U", "program": "our DFT code", "energy_above_hull_meV_per_atom": 0, "magnetic_order_without_4f_moments": "ferromagnetic"}, "notes_on_the_results": {"notes": ["Every transition is moved up by 0.90 eV, which makes the least direct gap 3.00 eV, as in HSE06. The band gap in HSE06 is 2.47 eV, and without a phonon or the flip of a spin nothing is absorbed between the two.", "The transition across r²SCAN+U's least direct gap, at the zone-boundary point k = (0, 0.5, 0.5), is allowed: its Kane energy 2|p|²/m is 1.07 eV, as a mean over polarisations. Several states lie at each end, and the Kane energy is summed over those at one end. Another strong transition lies only 0.14 eV higher, and isn't counted.", "The polarisations' onsets lie close together: their spread, from where one reaches 1 per μm to where all do, is 0.01 eV.", "Up to 10 eV, the mean ε₂, smoothed, has peaks of 8.4 at 3.2 eV, 3.7 at 6.0 eV and 6.5 at 8.6 eV.", "The mean index rises by 0.2421 from 656 to 486 nm, for an Abbe number of 6.6, which doesn't count, since with the flip of a spin the crystal could absorb some of that light across its band gap.", "Sunlight (AM1.5G) offers 6.5 mA/cm² above the band gap of 2.47 eV, of which a film 500 nm thick on a mirror, with no reflection at its front, absorbs 1.9 by direct transitions. With only the radiative loss of a perfect absorber with that gap, a film's efficiency would be 3.7%."]}, "run_times": {"this_property": ["Our DFT code, HSE06 single point with band energies (20 atoms, 36 k-points, bands at 9 k-points, spin-polarised): 14 min on 16 vCPUs (AMD EPYC).", "Our DFT code, r²SCAN+U single point with independent-particle optics, 2 runs (20 atoms, 200 k-points, spin-polarised): 76 s (1 k-point for the optics, 68 empty bands) and 19 min (94 empty bands) on 16 vCPUs (AMD EPYC).", "Together these used 9.2 vCPU-hours."]}}